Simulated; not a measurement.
{"formula": "TbYCF2", "space_group": "P3m1", "property": "Bader charges", "method": {"name": "r²SCAN, with Bader's analysis of the density", "program": "our DFT code", "known_error": "In our tests on ten compounds of lanthanides with 4f in the core, our DFT code's charge on the lanthanide was 0.03 to 0.08 e higher than VASP's, and no other element's differed by more."}, "notes": ["A Bader charge is not an oxidation state: in a salt it's usually smaller, and in an alloy it also counts how the atoms share the space.", "Our own script averages the atoms' charges, and gives any maximum of the density on a bond between two like atoms of a non-metal or metalloid to those atoms.", "The remaining notes are on the crystal's structure and ground state.", "Tb is calculated as trivalent, with its 4f electrons held in the core, so their moment and levels are left out. Its PAW file is pslibrary's, regenerated with an added f projector that was set by agreement with VASP.", "Tb's filled 4f level can really lie above the anions' bands, and narrow the gap greatly.", "The gap in r²SCAN is typically 20 to 30% too narrow, by our tests."], "values": {"mean_charges_e": {"Tb": 1.94, "Y": 2.03, "C": -2.26, "F": -0.86}, "mean_basin_volumes_Å3": {"Tb": 14.9, "Y": 13.5, "C": 19.9, "F": 12.8}}, "structure": {"cell": {"a": 3.674, "c": 6.324}, "sites": [["Tb", "1a", 0, 0, 0], ["Y", "1b", "1/3", "2/3", 0.4298], ["C", "1c", "2/3", "1/3", 0.2152], ["F", "1a", 0, 0, 0.6014], ["F", "1b", "1/3", "2/3", 0.8256]], "relaxed_in": "r²SCAN", "starting_structure": "a calculated one from the Open Quantum Materials Database"}, "ground_state": {"method": "r²SCAN", "program": "our DFT code", "energy_above_hull_meV_per_atom": 0, "magnetic_order_without_4f_moments": "none"}, "run_times": {"this_property": ["Our DFT code, r²SCAN single point with Bader charges (5 atoms, 600 k-points): 15 s on 4 vCPUs (Intel Xeon)."]}}